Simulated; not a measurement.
{"film": "amorphous In–Zn oxide (In:Zn = 5:1)", "defect": "one added H", "series": "Added H atoms in amorphous In–Zn oxide (In:Zn = 5:1), from site to site", "method": "Plane-wave PAW DFT in our DFT code, at the one k-point (¼, ¼, ¼) and at the film's own fixed lattice. r²SCAN found the structures, with the middle of a smooth cutoff at 330 eV in the searches and then at 540 eV. HSE06, DD-PBE0 and HISS are single points at those structures, at 510 eV. DD-PBE0 has 1/ε∞ = 0.244 of exact exchange, by the film's calculated ε∞, and HISS is a double range-separated hybrid. An even number of electrons was relaxed without spin, and then tested for a lower magnetic state in r²SCAN, but in the hybrids only at saddles with a narrow gap. \"HSE06, relaxed\" is no single point, but has each structure converged again in HSE06. At each charge DFT relaxed starting structures about the site, and for a full shell that stayed there a learned potential proposed more. The lowest form at the site was taken, which needn't be the lowest in the cell. Where hops were searched, it then settled, step by step, into any lower minimum that it reaches with its electrons kept, either over less than 0.2 eV or, if that minimum is no hop away, by a way no higher than its lowest hop. Values are for the settled form unless they say otherwise. H was searched throughout one sphere, of radius 3.5 Å about an O, so its forms lie at different places. At +1 it's a hydroxyl. At −1 it was searched as H⁻ on metal, and separately as a hydroxyl beside two electrons that metals trap within 4.2 Å of the H, and a level takes the lower of those in each method unless it says otherwise. That second search mostly began by drawing two metals together as the O between them made way. It had no learned potential, hops or settling, so how fast its form arises is unknown, and charge 0 wasn't started from it. A hop moves an O or H by over 1.5 Å to another site, or changes what an H is bonded to. It keeps any trapped electrons at every minimum and saddle on its way, and in r²SCAN has a barrier back of at least 0.15 eV. Its barrier is r²SCAN's highest saddle over the start, with no zero-point energy or correction for images. Where it has several, those within 0.1 eV of that one were tested too, and some lower ones, as where its prefactor is large. Its rate adds the waiting time over any of them that lengthens the wait by a quarter or more in some method. An untested one may still be the slowest. A rate is along that one way, and counts no time in any minimum but the start. A hop's end may fall further. A single hop may be undone, so these aren't the activation energies of diffusion. Climbing-image nudged elastic bands (NEBs) ran towards the likeliest neighbouring minima. A saddle was sought at each hump, and any that converged was relaxed down both sides, until saddles, or NEBs with no hump, joined the two ends, or a few rounds had run. The lowest hops found are given, with each sort of end in turn. Rates are from harmonic transition-state theory with quantum modes and no thermal expansion, times Skodje and Truhlar's tunnelling factor for a parabolic barrier. A prefactor is one saddle's rate divided by exp(−barrier/kT), so it includes the zero-point energy, which the barrier leaves out. Every method's rate has r²SCAN's prefactor, in which any other mode within 15 cm⁻¹ of zero counts as 15. The modes are the whole cell's, at the lower cutoff. Structures and charges are r²SCAN's. In, Ga and Zn count as bonded to O within 2.65, 2.35 and 2.5 Å, and to H within 2.45, 2.2 and 2.25. A bond to O is broken or made if it passes that by 0.15 Å on both sides. Coordinates are in Å from the O, the vacant site, the H or the middle of two H.", "film's_making": "The film is modelled by 7 cubic, periodic and stoichiometric cells of 174 atoms, with no surface and no hydrogen of their own. A learned potential cooled each from a melt, at 30 K/ps from 1,900 to 700 K, at no pressure. Most compositions were cooled more slowly, but those like this one then tend to crystallise. 1 more of this film's cells was dropped for beginning to crystallise. r²SCAN relaxed the cells to zero pressure, though a cube keeps a shear stress of about 1 GPa, and aged them: it put a vacancy (neutral, and +2) or a proton at each O, or a hydride beside each metal atom, relaxed, undid that and relaxed again, and kept any form that was over 0.04 eV lower with no O–O or metal–metal bond. A wider search can still find lower ones. A sputtered or ALD film isn't made so, and its structure may differ.", "known_errors": "At 34 sites r²SCAN's search was repeated with twice the effort and another seed. Of their 50 lowest barriers, 37 stayed within 0.05 eV. The rest moved by a median of 24%, and three several-fold, mostly as the defect began in another form. At the full cutoff and with opposite finite differences, 12 hops' r²SCAN prefactors moved by 0.08 of a decade (root mean square; 20%), but the harmonic approximation itself wasn't tested. Converged again in cells eight times as large, in r²SCAN at the lower cutoff, 61 barriers moved by 0.10 eV (root mean square; 12% of their mean), and most where the defect rearranges the film widely. Nine more had saddles whose filled level lay over r²SCAN's conduction edge or within 0.3 eV of it, and at least four of those ionised. Even with their electrons kept at the defect, the nine fell by 25% on average (17% in HSE06 at those structures), and two by over 75%. At the same structures, 31 r²SCAN barriers differed in VASP by 0.05 eV (root mean square; 6%). Against the RPA at the same structures, 36 barriers of defects with H were on average 12% lower in r²SCAN, and 7 to 8% in HSE06 and DD-PBE0, while HISS's scattered by 12%. For 24 of bare vacancies, the root mean square difference was 5% in HSE06 and DD-PBE0, 10% in r²SCAN and 14% in HISS. ", "lab_check": "We found no measurement of single hops in a film, or of H⁻'s, so only H⁺'s long-range diffusion was tested. For H⁺ in crystalline In₂O₃, HSE06's diffusivity at 450 °C was 6 times the measured one, within our bar of 30 times, but its activation energy was 44% (0.21 eV) too high, which misses our bar of 25%. In amorphous InGaZnO₄, HSE06's diffusivity (a geometric mean of eight cells) was off from four measured ones by a factor of 12 (from the logarithms' root mean square), within the bar of 30, being about 12 times too low at 100 °C and 19 times too high at 400. Its activation energy was 54% (0.44 eV) over the slope through those four, which misses the bar of 25%, and the other methods' were 46 to 68% over. The search was widened after the first comparison, in which HSE06 had a factor of 14 and 61%. The four are from one study, by way of a later paper's figure, of films rich in H whose ratio we took to be 1:1:1, and don't lie on one line: deuterium's slope up to 200 °C is 0.89 eV, and H's from 300 °C is 1.29. In crystalline ZnO, where we set no bar as measured slopes disagree, HSE06's diffusivity at 300 °C was about 85 times two measured ones, which traps may lower. Models of films' anneals and transistors' drift that were built on like calculations have missed their tests against measurements.", "cell": {"atoms": "In60 Zn12 O102", "side_Å": 13.25, "film's_density_g/cm³": 6.63}, "site": "cell 4, site 123, an O that was chosen at random, apart from its cell's others", "charges": [{"charge": "+1", "start": {"hydrogen_is": "a hydroxyl", "hydrogen": [{"nearest_O_Å": 1.002, "next_O_Å": 1.64, "between_those_O_Å": 2.63, "nearest_O's_metals": "In at 2.22 Å (5 O), In at 2.26 Å (5 O), In at 2.27 Å (6 O)", "Bader_charge_e": 0.61}]}, "search": "17 relaxations at neighbouring places, 34 NEBs and 42 saddles", "hops": [{"hop": "the proton moves to another O", "saddles_on_the_way": 1, "H_moves_Å": [2.47], "film's_change": {"furthest_move": "O by 1.28 Å", "move_over_0.5_Å": "1 O", "bonds_broken": "1 In–O", "bonds_made": "1 In–O"}, "saddle": {"its_unstable_mode_moves_most": "H", "hydrogen": [{"nearest_O_Å": 0.979, "next_O_Å": 1.98, "between_those_O_Å": 2.9, "nearest_O's_metals": "Zn at 1.95 Å (5 O), In at 2.06 Å (5 O)", "Bader_charge_e": 0.59}], "atoms_within_3.5_Å_of_the_moving_H_xyz": "H 0.00 0.00 0.00; O 0.32 -0.89 0.25; O -1.26 1.30 -0.82; O 1.42 1.75 0.39; Zn -0.74 -1.10 1.87; In 1.48 -1.09 -1.44; In -0.64 2.26 0.98; O -0.85 0.80 2.50; O -2.61 -1.25 0.71; O 0.23 -0.58 -2.97; In -2.98 0.24 -0.68; O 2.66 0.70 -2.03; In 2.49 -1.56 1.83; O 3.19 -1.40 -0.23", "imaginary_wavenumber_cm⁻¹": 259}, "end": {"hydrogen_is": "a hydroxyl", "hydrogen": [{"nearest_O_Å": 0.989, "next_O_Å": 1.78, "between_those_O_Å": 2.75, "nearest_O's_metals": "Zn at 1.94 Å (4 O), In at 2.04 Å (5 O)", "Bader_charge_e": 0.61}]}, "end_over_the_start_eV": {"r²SCAN": 0.5, "HSE06": 0.61, "DD-PBE0": 0.6, "HISS": 0.76, "HSE06, relaxed": 0.62}, "barrier_eV": {"r²SCAN": 0.68, "HSE06": 0.72, "DD-PBE0": 0.72, "HISS": 0.8, "HSE06, relaxed": 0.72}, "barrier's_range_across_methods": {"eV": 0.13, "percent_of_their_mean": 17}, "zero-point_change_eV": -0.03, "rates": {"100 °C": {"prefactor_THz": 15.0, "log10_of_the_rate_per_second": {"r²SCAN": 4.1, "HSE06": 3.4, "DD-PBE0": 3.4, "HISS": 2.4, "HSE06, relaxed": 3.4}, "range_in_decades": 1.7, "H's_rate_over_D's": 1.1}, "250 °C": {"prefactor_THz": 15.0, "log10_of_the_rate_per_second": {"r²SCAN": 6.7, "HSE06": 6.2, "DD-PBE0": 6.2, "HISS": 5.5, "HSE06, relaxed": 6.2}, "range_in_decades": 1.2, "H's_rate_over_D's": 1.1}, "400 °C": {"prefactor_THz": 16.0, "log10_of_the_rate_per_second": {"r²SCAN": 8.1, "HSE06": 7.8, "DD-PBE0": 7.8, "HISS": 7.2, "HSE06, relaxed": 7.8}, "range_in_decades": 0.9, "H's_rate_over_D's": 1.1}}, "notes": ["In HISS there is little or no barrier back, so the end wouldn't last."]}, {"hop": "the proton moves to another O", "saddles_on_the_way": 1, "H_moves_Å": [2.98], "film's_change": {"furthest_move": "In by 0.75 Å", "move_over_0.5_Å": "1 In and 1 O", "bonds_broken": "1 In–O", "bonds_made": "2 In–O"}, "saddle": {"its_unstable_mode_moves_most": "H", "hydrogen": [{"nearest_O_Å": 1.163, "next_O_Å": 1.27, "between_those_O_Å": 2.38, "nearest_O's_metals": "In at 2.05 Å (5 O), In at 2.21 Å (6 O), In at 2.27 Å (6 O)", "Bader_charge_e": 0.6}], "atoms_within_3.5_Å_of_the_moving_H_xyz": "H 0.00 0.00 0.00; O -1.14 0.20 -0.16; O 1.14 0.20 0.53; In -0.43 1.16 1.77; In 1.60 -1.88 -0.31; In -0.91 1.61 -1.85; O 0.52 -1.70 -2.05; In 2.26 1.56 -0.72; O -0.20 2.85 -0.22; O 1.08 1.19 -2.45; In -2.89 -0.83 0.11; O 0.89 -2.65 1.43; Zn -0.57 -2.07 2.42; O -0.60 -0.29 3.25; O 3.04 -0.34 -1.33", "imaginary_wavenumber_cm⁻¹": 842}, "end": {"hydrogen_is": "a hydroxyl", "hydrogen": [{"nearest_O_Å": 0.996, "next_O_Å": 1.79, "between_those_O_Å": 2.77, "nearest_O's_metals": "In at 2.13 Å (5 O), In at 2.30 Å (6 O), In at 2.32 Å (6 O)", "Bader_charge_e": 0.61}]}, "end_over_the_start_eV": {"r²SCAN": 0.25, "HSE06": 0.41, "DD-PBE0": 0.4, "HISS": 0.57, "HSE06, relaxed": 0.43}, "barrier_eV": {"r²SCAN": 0.97, "HSE06": 1.02, "DD-PBE0": 1.03, "HISS": 1.12, "HSE06, relaxed": 0.95}, "barrier's_range_across_methods": {"eV": 0.18, "percent_of_their_mean": 18}, "zero-point_change_eV": -0.12, "rates": {"100 °C": {"prefactor_THz": 280.0, "log10_of_the_rate_per_second": {"r²SCAN": 1.4, "HSE06": 0.6, "DD-PBE0": 0.6, "HISS": -0.7, "HSE06, relaxed": 1.7}, "range_in_decades": 2.4, "H's_rate_over_D's": 3.9}, "250 °C": {"prefactor_THz": 92.0, "log10_of_the_rate_per_second": {"r²SCAN": 4.6, "HSE06": 4.1, "DD-PBE0": 4.1, "HISS": 3.1, "HSE06, relaxed": 4.9}, "range_in_decades": 1.7, "H's_rate_over_D's": 2.6}, "400 °C": {"prefactor_THz": 54.0, "log10_of_the_rate_per_second": {"r²SCAN": 6.5, "HSE06": 6.1, "DD-PBE0": 6.1, "HISS": 5.3, "HSE06, relaxed": 6.7}, "range_in_decades": 1.3, "H's_rate_over_D's": 2.1}}}, {"hop": "the proton moves to another O", "saddles_on_the_way": 1, "H_moves_Å": [2.82], "film's_change": {"furthest_move": "In by 0.90 Å", "move_over_0.5_Å": "2 In and 1 O", "bonds_broken": "2 In–O", "bonds_made": "3 In–O"}, "saddle": {"its_unstable_mode_moves_most": "H", "hydrogen": [{"nearest_O_Å": 1.168, "next_O_Å": 1.32, "between_those_O_Å": 2.47, "nearest_O's_metals": "In at 2.19 Å (5 O), In at 2.20 Å (5 O), In at 2.30 Å (5 O)", "Bader_charge_e": 0.59}], "atoms_within_3.5_Å_of_the_moving_H_xyz": "H 0.00 0.00 0.00; O 1.13 0.24 -0.14; O -1.31 -0.11 -0.14; In 1.27 -1.55 -1.38; In -0.94 1.11 -1.96; In -1.17 0.33 2.18; In 1.18 2.39 0.32; O -0.32 -0.88 -2.54; O -0.25 -1.50 2.32; O 0.32 2.05 2.22; O -0.58 2.90 -0.89; In -1.93 -1.97 -1.38; O 0.06 -3.09 -0.76; In 3.17 -0.19 0.85; O -2.42 1.88 1.42", "imaginary_wavenumber_cm⁻¹": 889}, "end": {"hydrogen_is": "a hydroxyl", "hydrogen": [{"nearest_O_Å": 0.992, "next_O_Å": 1.95, "between_those_O_Å": 2.93, "nearest_O's_metals": "In at 2.20 Å (5 O), In at 2.21 Å (5 O), In at 2.36 Å (5 O)", "Bader_charge_e": 0.61}]}, "end_over_the_start_eV": {"r²SCAN": 0.5, "HSE06": 0.66, "DD-PBE0": 0.65, "HISS": 0.87, "HSE06, relaxed": 0.67}, "barrier_eV": {"r²SCAN": 0.99, "HSE06": 1.11, "DD-PBE0": 1.11, "HISS": 1.29, "HSE06, relaxed": 1.12}, "barrier's_range_across_methods": {"eV": 0.3, "percent_of_their_mean": 26}, "zero-point_change_eV": -0.15, "rates": {"100 °C": {"prefactor_THz": 2400.0, "log10_of_the_rate_per_second": {"r²SCAN": 2.0, "HSE06": 0.3, "DD-PBE0": 0.4, "HISS": -2.1, "HSE06, relaxed": 0.3}, "range_in_decades": 4.0, "H's_rate_over_D's": 4.2}, "250 °C": {"prefactor_THz": 680.0, "log10_of_the_rate_per_second": {"r²SCAN": 5.3, "HSE06": 4.1, "DD-PBE0": 4.1, "HISS": 2.4, "HSE06, relaxed": 4.1}, "range_in_decades": 2.9, "H's_rate_over_D's": 2.7}, "400 °C": {"prefactor_THz": 380.0, "log10_of_the_rate_per_second": {"r²SCAN": 7.1, "HSE06": 6.2, "DD-PBE0": 6.3, "HISS": 4.9, "HSE06, relaxed": 6.2}, "range_in_decades": 2.2, "H's_rate_over_D's": 2.2}}}]}, {"charge": "−1", "start": {"hydrogen_is": "H on metal", "hydrogen": [{"nearest_O_Å": 2.696, "its_metals": "In at 1.83 Å (5 O), In at 2.27 Å (5 O), In at 2.40 Å (5 O)", "Bader_charge_e": -0.45}]}, "search": "22 relaxations at neighbouring places, 17 NEBs and 23 saddles", "hops": [{"hop": "from H on metal to a hydroxyl", "saddles_on_the_way": 1, "H_moves_Å": [1.76], "film's_change": {"furthest_move": "O by 1.31 Å", "move_over_0.5_Å": "3 O and 1 In", "bonds_broken": "4 In–O", "bonds_made": "3 In–O"}, "saddle": {"its_unstable_mode_moves_most": "H", "hydrogen": [{"nearest_O_Å": 1.402, "next_O_Å": 2.71, "between_those_O_Å": 3.49, "nearest_O's_metals": "In at 2.09 Å (5 O), In at 2.19 Å (6 O), In at 2.25 Å (6 O)", "its_metals": "In at 1.91 Å (4 O), In at 2.21 Å (5 O)", "Bader_charge_e": 0.02}], "atoms_within_3.5_Å_of_the_moving_H_xyz": "H 0.00 0.00 0.00; O -0.27 0.21 -1.36; In 0.79 -0.11 1.73; In 1.72 0.80 -1.15; In -1.58 -1.54 -1.17; O -1.51 1.56 1.61; O 0.55 2.73 -0.48; O 2.60 1.40 0.61; O -3.12 -0.66 -0.09; O 2.54 -1.04 -1.77; O 0.04 -2.71 -1.88; In -1.48 2.98 -0.06; O 1.31 -3.06 0.80", "imaginary_wavenumber_cm⁻¹": 1097}, "end": {"hydrogen_is": "a hydroxyl", "hydrogen": [{"nearest_O_Å": 0.968, "next_O_Å": 2.3, "between_those_O_Å": 2.79, "nearest_O's_metals": "In at 2.20 Å (5 O), In at 2.25 Å (6 O), In at 2.28 Å (6 O)", "Bader_charge_e": 0.56}], "trapped_electrons": {"of_the_highest_filled_level": "In with 3 O has 26% (and gains 0.81 e), In with 5 O has 8% (and gains 0.23 e)", "closest_of_those_metals": "In–In at 2.87 Å, against 3.19 in the perfect film"}}, "end_over_the_start_eV": {"r²SCAN": -0.1, "HSE06": -0.11, "DD-PBE0": -0.11, "HISS": 0.15, "HSE06, relaxed": -0.14}, "barrier_eV": {"r²SCAN": 0.91, "HSE06": 0.98, "DD-PBE0": 0.98, "HISS": 1.23, "HSE06, relaxed": 0.97}, "barrier's_range_across_methods": {"eV": 0.32, "percent_of_their_mean": 32}, "zero-point_change_eV": -0.07, "rates": {"100 °C": {"prefactor_THz": 110.0, "log10_of_the_rate_per_second": {"HSE06": 0.8, "DD-PBE0": 0.8, "HISS": -2.6, "HSE06, relaxed": 0.9}, "range_in_decades": 3.5, "H's_rate_over_D's": 2.7}, "250 °C": {"prefactor_THz": 48.0, "log10_of_the_rate_per_second": {"HSE06": 4.2, "DD-PBE0": 4.2, "HISS": 1.8, "HSE06, relaxed": 4.3}, "range_in_decades": 2.5, "H's_rate_over_D's": 1.9}, "400 °C": {"prefactor_THz": 34.0, "log10_of_the_rate_per_second": {"HSE06": 6.2, "DD-PBE0": 6.2, "HISS": 4.3, "HSE06, relaxed": 6.2}, "range_in_decades": 1.9, "H's_rate_over_D's": 1.6}}, "notes": ["At the saddle, in r²SCAN, the highest filled level lies over the conduction edge or within 0.3 eV of it, so in a larger cell the band may take its electrons.", "At the end, in r²SCAN, the highest filled level lies over the conduction edge or within 0.3 eV of it, so in a larger cell the band may take its electrons."]}, {"hop": "H moves among the metals", "saddles_on_the_way": 1, "H_moves_Å": [3.46], "film's_change": {"furthest_move": "O by 2.39 Å", "move_over_0.5_Å": "5 O, 1 Zn and 4 In", "bonds_broken": "6 In–O and 1 Zn–O", "bonds_made": "8 In–O and 2 Zn–O"}, "saddle": {"its_unstable_mode_moves_most": "H", "hydrogen": [{"nearest_O_Å": 2.367, "its_metals": "In at 2.07 Å (4 O), In at 2.30 Å (5 O)", "Bader_charge_e": -0.45}], "atoms_within_3.5_Å_of_the_moving_H_xyz": "H 0.00 0.00 0.00; In -1.42 1.51 -0.02; In -1.77 -1.42 0.38; O -1.54 0.39 1.75; O -0.31 -2.15 -1.09; O -1.73 0.33 -1.74; O 1.91 0.29 1.63; In 2.16 1.38 -0.05; Zn 0.33 0.64 2.55; In 0.08 -0.39 -2.63; O 1.53 1.03 -2.00; O 0.19 2.77 -0.06; In 1.41 -2.94 -0.28", "imaginary_wavenumber_cm⁻¹": 180}, "end": {"hydrogen_is": "H on metal", "hydrogen": [{"nearest_O_Å": 2.383, "its_metals": "In at 1.77 Å (4 O), In at 2.13 Å (4 O)", "Bader_charge_e": -0.38}]}, "end_over_the_start_eV": {"r²SCAN": 0.78, "HSE06": 0.84, "DD-PBE0": 0.83, "HISS": 0.96, "HSE06, relaxed": 0.85}, "barrier_eV": {"r²SCAN": 1.19, "HSE06": 1.23, "DD-PBE0": 1.23, "HISS": 1.37, "HSE06, relaxed": 1.26}, "barrier's_range_across_methods": {"eV": 0.18, "percent_of_their_mean": 14}, "zero-point_change_eV": -0.05, "rates": {"100 °C": {"prefactor_THz": 6.1, "log10_of_the_rate_per_second": {"HSE06": -3.9, "DD-PBE0": -3.8, "HISS": -5.7, "HSE06, relaxed": -4.3}, "range_in_decades": 1.9, "H's_rate_over_D's": 1.3}, "250 °C": {"prefactor_THz": 4.6, "log10_of_the_rate_per_second": {"HSE06": 0.8, "DD-PBE0": 0.8, "HISS": -0.5, "HSE06, relaxed": 0.5}, "range_in_decades": 1.4, "H's_rate_over_D's": 1.2}, "400 °C": {"prefactor_THz": 4.0, "log10_of_the_rate_per_second": {"HSE06": 3.4, "DD-PBE0": 3.4, "HISS": 2.4, "HSE06, relaxed": 3.2}, "range_in_decades": 1.1, "H's_rate_over_D's": 1.2}}, "notes": ["At the saddle, in r²SCAN, the highest filled level lies over the conduction edge or within 0.3 eV of it, so in a larger cell the band may take its electrons."]}]}], "note_on_the_runs": "A run of rough relaxations has up to four, with the time of all and the steps of the longest.", "run_times": ["rough r²SCAN relaxations of a search, in our DFT code, 11 runs (175 atoms): 77 to 676 s each on 8 vCPUs (AMD EPYC).", "rough r²SCAN bands, with their saddles and descents, in our DFT code, 51 runs (175 atoms): 139 to 2,839 s each on 8 vCPUs (AMD EPYC).", "r²SCAN saddle search and single point, in our DFT code, 5 runs (175 atoms): 204 to 317 s each on 8 vCPUs (AMD EPYC).", "single points in HSE06, DD-PBE0, HISS, with the search for lower states, in our DFT code, 10 runs (175 atoms): 37 to 100 s each on one H200.", "HSE06 saddle search and single point, in our DFT code, 5 runs (175 atoms): 29 to 91 s each on one H200.", "r²SCAN relaxation and single point, in our DFT code, 5 runs (175 atoms): 178 to 280 s each on 8 vCPUs (AMD EPYC).", "HSE06 relaxation and single point, in our DFT code, 5 runs (175 atoms): 20 to 36 s each on one H200.", "the whole cell's rough r²SCAN force constants, by finite differences, in our DFT code, 7 runs (175 atoms): 193 to 214 s each on one H200."]}